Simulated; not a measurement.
{"material": "amorphous SiO₂/largely crystalline HfO₂ with an oxide layer of 50% Be and 50% Mg", "family": "dipole layers between amorphous silica and largely crystalline hafnia", "design": {"dopant": "Mg", "codopant": "Be", "share": 50}, "added_cations_1e14_per_cm2": {"Be": 3.63, "Mg": 3.63}, "method": "Learned potentials made this structure. NEP89 quenched the two films, and PET-MAD relaxed them, and then, with every mass set to 25 u, melted the middle of the stack at 5000 K, held it at 3200 K for 4.5 ps, cooled it to 1400 K in 9 ps and then to 100 K, and relaxed it. r²SCAN at 500 eV (PAW, Γ point, dipole correction) then relaxed it for up to 12 steps, towards 0.12 eV/Å. Atoms tagged 0 stayed where the potentials put them, and those tagged 2 moved as one body. The undoped stacks' and crystalline oxides' values were calculated beforehand in the DFT code, with the same PAW files. A threshold shift is the vacuum step of a blank, which is the same stack with a layer of HfO₂, less this stack's.", "check_against_measurements": "This method missed its check: for six elements, differences between mean shifts were 0.32 V off, where 0.25 was allowed and predicting no change gives 0.44. That supports a large change's direction, and not its size. The other quantities are unchecked. No measured shift was compared for Be.", "limits": "There is no silicon channel, gate metal or fixed charge, and the layer was put at the interface by hand. The potentials have no explicit long-range electrostatics. PET-MAD's energies favour large dipoles more than r²SCAN's do, so it probably exaggerates differences between layers. The slab's free faces can set its gap. The melt's height is fixed by an assumed volume for each oxide, which the added thickness mostly repeats.", "note": "This is one small glass. Its step scatters from glass to glass by 0.6 to 1.2 V, depending on the layer, so only the mean of many is a prediction. A state's shares are as the DFT code divides it among the atoms, and another division would give other shares.", "zero_of_the_shifts": "The blank only adds HfO₂ to HfO₂, which should shift nothing, yet its vacuum step lies 0.26 ± 0.05 V from that of the stack with no layer, for an unknown cause. So the zero of these shifts is unsure by about that much, and those from the blank were mostly more negative than the measured ones. This layer's mean shift is negative from the blank and positive from the stack with no layer, so the calculation doesn't show which way it moves a threshold.", "threshold_shift_of_all_cells_V": {"mean": -0.134, "standard_error": 0.073, "cells": 125, "mean_from_the_stack_with_no_layer": 0.137}, "r2SCAN": {"vacuum_step_hafnia_less_silica_eV": -1.368, "slab_gap_eV": 4.392, "highest_filled_state_shares": {"O": 0.93, "Si": 0.0, "Hf": 0.04, "Mg": 0.0, "Be": 0.02}, "lowest_empty_state_shares": {"O": 0.4, "Si": 0.0, "Hf": 0.6, "Mg": 0.0, "Be": 0.0}, "threshold_shift_V": 0.634, "largest_force_left_eV_per_angstrom": 0.078, "dopants": {"Be": {"effective_coordination_number": 2.89, "oxygen_bond_angstrom": 1.55, "share_of_its_oxygens_on_Si": 0.25, "share_of_its_oxygens_on_Hf": 0.75}, "Mg": {"effective_coordination_number": 4.33, "oxygen_bond_angstrom": 2.032, "share_of_its_oxygens_on_Si": 0.19, "share_of_its_oxygens_on_Hf": 0.81}}, "Si_O_Si_bridges": 44, "oxygens_on_one_Si": 8, "O_O_bonds": 0}, "structure_from_the_learned_potentials": {"cell_angstrom": [10.5, 10.5, 28.0], "elements": "O O Si O O O O O O O Si O O O Si Si O O Si Si O O Si Si O O Si O Si Si O Si Si Si Si Si O Si Si O Si O Si O O O O O Si O O O O O O Si O O O O O O O Si O O Si O O O O O O Hf Hf Hf O O O Hf O O O O O Hf O O O Hf Hf Hf O O O Hf O O O O O Hf O O O O O O O Hf O O O O Hf O Hf O O Hf Hf O O O Hf O O O O O Hf O Hf Hf Hf Hf O Hf O O O Hf O Hf O O O Mg Be O Be O Be Mg O O Mg O Be Mg", "tags": "1010001011010010111101101000001110001111111110101111000010000010000101112211222121112211111212222121121221212212111112122111222222211112111222211111111111111111", "positions_angstrom": [[8.363, 8.745, 10.059], [10.096, 2.97, 6.15], [1.015, 9.659, 11.255], [10.276, 7.886, 8.273], [8.275, 9.634, 7.63], [0.673, 5.413, 7.392], [8.196, 4.448, 10.548], [6.567, 9.819, 5.485], [1.119, 6.273, 9.793], [0.77, 0.619, 11.876], [7.968, 6.648, 6.499], [2.358, 8.402, 15.75], [10.433, 0.871, 7.695], [6.603, 4.826, 8.491], [6.247, 7.039, 12.254], [10.237, 1.318, 6.14], [1.06, 2.616, 13.442], [9.071, 1.899, 12.814], [7.914, 1.302, 11.824], [2.053, 5.483, 10.834], [8.426, 7.992, 5.643], [3.866, 2.034, 11.22], [0.796, 8.888, 15.48], [3.906, 7.888, 8.049], [3.3, 6.458, 11.234], [9.047, 0.356, 5.516], [1.273, 0.52, 8.526], [5.052, 3.951, 6.67], [8.095, 9.594, 6.017], [8.754, 8.41, 8.582], [5.644, 3.85, 10.852], [3.709, 8.031, 11.114], [3.191, 2.62, 9.86], [2.573, 0.771, 5.986], [4.541, 2.48, 7.12], [5.128, 10.182, 6.15], [2.438, 8.946, 11.647], [0.117, 2.043, 12.291], [8.638, 8.802, 11.634], [7.808, 7.616, 12.354], [6.678, 4.867, 10.135], [5.05, 8.162, 12.038], [5.163, 2.75, 11.94], [2.668, 4.132, 10.18], [1.104, 5.395, 12.126], [2.347, 10.496, 7.421], [6.395, 1.708, 12.134], [4.578, 6.407, 7.9], [9.176, 3.245, 10.062], [10.493, 3.054, 11.002], [6.307, 6.287, 10.801], [8.335, 1.838, 10.312], [7.896, 7.128, 8.068], [5.435, 1.147, 6.832], [3.135, 2.264, 6.324], [9.962, 4.317, 7.112], [8.02, 10.213, 12.078], [4.354, 2.448, 8.727], [2.32, 7.533, 7.81], [6.473, 6.124, 6.142], [8.878, 5.3, 6.389], [1.109, 0.936, 5.305], [4.041, 8.437, 9.575], [0.96, 6.769, 8.286], [9.624, 3.639, 8.559], [4.681, 8.892, 7.036], [5.628, 5.337, 7.293], [1.909, 1.783, 9.318], [3.78, 10.468, 5.226], [10.271, 8.709, 11.777], [9.756, 7.568, 19.08], [0.978, 9.878, 9.64], [5.815, 5.729, 20.763], [7.07, 2.227, 22.344], [8.533, 4.212, 16.521], [3.638, 3.615, 17.442], [8.538, 5.731, 20.95], [5.816, 2.228, 20.762], [5.778, 0.478, 22.719], [1.206, 3.394, 15.183], [5.776, 7.484, 22.719], [10.196, 0.533, 18.87], [2.419, 9.864, 18.128], [1.217, 10.325, 14.891], [0.523, 3.98, 22.711], [9.654, 7.479, 21.238], [10.443, 2.719, 16.64], [9.79, 5.872, 17.136], [7.563, 9.377, 16.946], [0.621, 2.414, 18.534], [8.551, 7.542, 17.187], [7.072, 9.226, 22.344], [6.531, 1.035, 15.007], [3.29, 2.23, 20.959], [5.819, 9.224, 20.761], [9.653, 3.979, 21.236], [0.524, 0.479, 22.712], [4.601, 7.478, 19.108], [8.54, 9.228, 20.951], [4.745, 3.964, 19.158], [4.954, 9.102, 17.067], [4.402, 7.482, 21.249], [1.763, 7.327, 18.421], [8.22, 7.477, 22.768], [2.965, 3.979, 22.771], [5.159, 2.275, 17.077], [5.777, 3.982, 22.72], [2.55, 1.949, 18.266], [8.218, 3.979, 22.763], [1.815, 9.228, 22.344], [7.185, 4.324, 18.189], [0.523, 7.479, 22.712], [10.285, 8.981, 16.829], [9.964, 3.963, 19.147], [5.741, 5.785, 18.546], [7.576, 6.215, 15.991], [6.384, 2.338, 18.599], [0.566, 5.723, 20.755], [0.012, 7.81, 14.57], [1.816, 5.727, 22.343], [7.072, 5.729, 22.344], [4.624, 0.416, 19.148], [7.924, 2.154, 17.089], [4.075, 10.467, 14.808], [9.653, 0.48, 21.238], [3.288, 9.232, 20.959], [2.964, 0.48, 22.774], [3.289, 5.731, 20.957], [0.563, 2.227, 20.757], [8.219, 0.478, 22.766], [4.404, 0.48, 21.25], [7.191, 0.496, 18.949], [5.884, 9.722, 15.422], [0.744, 9.094, 18.689], [6.086, 9.293, 18.677], [4.405, 3.982, 21.247], [10.105, 4.674, 14.793], [0.65, 6.045, 13.9], [7.098, 7.372, 18.54], [0.565, 9.224, 20.757], [8.536, 2.228, 20.95], [1.817, 2.229, 22.343], [2.962, 7.479, 22.772], [0.556, 5.762, 18.642], [1.76, 4.335, 17.882], [7.381, 3.617, 15.135], [6.544, 8.186, 14.554], [4.292, 4.913, 14.388], [6.736, 6.705, 14.764], [2.242, 5.248, 14.696], [3.272, 0.58, 18.434], [3.138, 2.998, 15.583], [7.234, 2.196, 15.632], [3.337, 8.097, 17.525], [4.598, 5.364, 16.893], [5.914, 6.036, 13.534], [4.646, 1.867, 14.873], [4.712, 3.257, 13.4], [2.721, 9.875, 15.054], [8.633, 0.41, 17.591]]}, "structure_after_r2SCAN": {"cell_angstrom": [10.5, 10.5, 28.0], "elements": "O O Si O O O O O O O Si O O O Si Si O O Si Si O O Si Si O O Si O Si Si O Si Si Si Si Si O Si Si O Si O Si O O O O O Si O O O O O O Si O O O O O O O Si O O Si O O O O O O Hf Hf Hf O O O Hf O O O O O Hf O O O Hf Hf Hf O O O Hf O O O O O Hf O O O O O O O Hf O O O O Hf O Hf O O Hf Hf O O O Hf O O O O O Hf O Hf Hf Hf Hf O Hf O O O Hf O Hf O O O Mg Be O Be O Be Mg O O Mg O Be Mg", "tags": "1010001011010010111101101000001110001111111110101111000010000010000101112211222121112211111212222121121221212212111112122111222222211112111222211111111111111111", "positions_angstrom": [[8.422, 8.797, 10.062], [10.096, 2.97, 6.15], [1.081, 9.727, 11.285], [10.276, 7.886, 8.273], [8.275, 9.634, 7.63], [0.673, 5.413, 7.392], [8.266, 4.505, 10.545], [6.567, 9.819, 5.485], [1.151, 6.276, 9.783], [0.853, 0.683, 11.934], [7.968, 6.648, 6.499], [2.844, 8.855, 15.785], [10.433, 0.871, 7.695], [6.603, 4.826, 8.491], [6.341, 7.128, 12.245], [10.237, 1.318, 6.14], [1.167, 2.79, 13.442], [9.168, 1.98, 12.84], [8.009, 1.362, 11.859], [2.082, 5.503, 10.833], [8.426, 7.992, 5.643], [3.918, 2.049, 11.222], [1.284, 9.305, 15.476], [3.906, 7.888, 8.049], [3.336, 6.486, 11.239], [9.047, 0.356, 5.516], [1.273, 0.52, 8.526], [5.052, 3.951, 6.67], [8.095, 9.594, 6.017], [8.754, 8.41, 8.582], [5.725, 3.812, 10.757], [3.756, 8.06, 11.106], [3.207, 2.62, 9.87], [2.573, 0.771, 5.986], [4.541, 2.48, 7.12], [5.128, 10.182, 6.15], [2.499, 8.985, 11.653], [0.219, 2.135, 12.328], [8.728, 8.865, 11.629], [7.902, 7.674, 12.336], [6.741, 4.884, 10.125], [5.117, 8.212, 11.992], [5.25, 2.759, 11.881], [2.705, 4.142, 10.208], [1.115, 5.469, 12.11], [2.347, 10.496, 7.421], [6.464, 1.705, 12.13], [4.578, 6.407, 7.9], [9.238, 3.285, 10.083], [10.568, 3.105, 11.006], [6.355, 6.277, 10.851], [8.409, 1.882, 10.344], [7.896, 7.128, 8.068], [5.435, 1.147, 6.832], [3.135, 2.264, 6.324], [9.962, 4.317, 7.112], [8.15, 10.275, 12.106], [4.354, 2.448, 8.727], [2.32, 7.533, 7.81], [6.473, 6.124, 6.142], [8.878, 5.3, 6.389], [1.109, 0.936, 5.305], [4.058, 8.454, 9.563], [0.96, 6.769, 8.286], [9.624, 3.639, 8.559], [4.681, 8.892, 7.036], [5.628, 5.337, 7.293], [1.923, 1.786, 9.321], [3.78, 10.468, 5.226], [10.357, 8.741, 11.805], [10.264, 8.11, 19.075], [0.983, 9.908, 9.67], [6.374, 6.284, 20.765], [7.629, 2.782, 22.347], [8.899, 4.746, 16.475], [4.101, 4.224, 17.437], [9.098, 6.287, 20.952], [6.375, 2.783, 20.764], [6.337, 1.034, 22.721], [1.564, 3.742, 15.071], [6.336, 8.039, 22.721], [10.713, 1.066, 18.864], [2.958, 10.397, 18.149], [1.687, 10.741, 14.871], [1.082, 4.535, 22.713], [10.214, 8.035, 21.24], [11.022, 3.102, 16.641], [10.236, 6.37, 17.116], [8.07, 9.885, 16.883], [1.165, 2.953, 18.546], [9.034, 8.05, 17.156], [7.632, 9.781, 22.347], [6.983, 1.506, 15.012], [3.85, 2.786, 20.961], [6.378, 9.78, 20.763], [10.212, 4.535, 21.239], [1.083, 1.034, 22.714], [5.147, 8.06, 19.144], [9.099, 9.784, 20.953], [5.245, 4.474, 19.158], [5.449, 9.642, 17.094], [4.962, 8.038, 21.251], [2.262, 7.846, 18.443], [8.779, 8.033, 22.77], [3.524, 4.535, 22.773], [5.615, 2.859, 17.016], [6.336, 4.537, 22.722], [3.09, 2.496, 18.258], [8.777, 4.535, 22.765], [2.374, 9.784, 22.346], [7.639, 4.841, 18.189], [1.082, 8.035, 22.714], [10.79, 9.45, 16.824], [10.474, 4.493, 19.155], [6.247, 6.326, 18.589], [7.97, 6.709, 15.988], [6.826, 2.84, 18.575], [1.125, 6.279, 20.757], [0.49, 8.211, 14.589], [2.376, 6.283, 22.345], [7.631, 6.285, 22.346], [5.177, 1.022, 19.127], [8.393, 2.696, 17.041], [4.514, 10.952, 14.872], [10.213, 1.036, 21.241], [3.847, 9.787, 20.961], [3.523, 1.036, 22.776], [3.848, 6.286, 20.959], [1.122, 2.783, 20.759], [8.779, 1.034, 22.768], [4.963, 1.036, 21.252], [7.718, 1.027, 18.901], [6.338, 10.177, 15.41], [1.273, 9.631, 18.678], [6.613, 9.819, 18.671], [4.964, 4.537, 21.25], [10.443, 5.027, 14.831], [0.845, 6.403, 13.805], [7.621, 7.904, 18.534], [1.124, 9.78, 20.759], [9.095, 2.784, 20.952], [2.376, 2.784, 22.345], [3.522, 8.035, 22.774], [1.008, 6.304, 18.637], [2.245, 4.873, 17.953], [7.732, 4.131, 15.104], [6.78, 8.552, 14.552], [4.436, 5.151, 14.128], [6.958, 7.08, 14.814], [2.489, 5.648, 14.455], [3.812, 1.129, 18.408], [3.565, 3.639, 15.538], [7.65, 2.702, 15.611], [3.866, 8.543, 17.543], [4.971, 6.04, 17.06], [6.061, 6.302, 13.642], [5.082, 2.335, 14.976], [4.893, 3.438, 13.29], [3.183, 10.31, 15.089], [9.152, 0.96, 17.536]]}, "run_times": ["melt and quench of 2 cells with the learned potential PET-MAD, 64 runs (160 atoms): 2,148 to 7,943 s each on 4 vCPUs (AMD EPYC, Intel Xeon).", "r²SCAN relaxation, 126 runs (160 atoms): 101 to 791 s each on 16 vCPUs (AMD EPYC, Intel Xeon).", "HSE06 single point, 4 runs (160 atoms): 426 to 880 s each on 16 vCPUs (AMD EPYC, Intel Xeon)."]}